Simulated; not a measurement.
{"formula": "SmTbS3", "space_group": "Pnma", "property": "band gap", "method": {"name": "HSE06, without phonons or spin–orbit coupling", "program": "our DFT code", "known_error": "In our tests on six semiconductors with 4f electrons in the core, HSE06's gap was narrower than the measured one, mostly an edge of absorption, by 0.35 eV on average and by up to 0.6."}, "notes": ["Real 4f levels can lie within the gap, and absorb light below it.", "Coordinates of k are in the reciprocal axes of the conventional cell.", "The remaining notes are on the crystal's structure and ground state.", "Sm and Tb are calculated as trivalent, with their 4f electrons held in the core, so those moments and levels are left out. Their PAW files are pslibrary's, regenerated with an added f projector that was set by agreement with VASP.", "Sm's empty 4f level may really lie below the conduction band, and narrow the gap."], "values": {"band_gap_eV": 1.5, "gap_type": "direct", "valence_top_at": "Γ", "conduction_bottom_at": "Γ", "least_direct_gap_eV": 1.5}, "structure": {"cell": {"a": 7.369, "b": 3.954, "c": 15.342}, "sites": [["Sm", "4c", 0.1427, 0.25, 0.2028], ["Tb", "4c", 0.2671, 0.25, 0.9567], ["S", "4c", 0.0109, 0.25, 0.3935], ["S", "4c", 0.1493, 0.25, 0.7828], ["S", "4c", 0.3752, 0.25, 0.5651]], "relaxed_in": "r²SCAN", "starting_structure": "a calculated one from the Alexandria database"}, "ground_state": {"method": "r²SCAN", "program": "our DFT code", "energy_above_hull_meV_per_atom": 0, "band_gap_eV": 1.05, "magnetic_order_without_4f_moments": "none"}, "notes_on_the_results": {"notes": ["The valence bands are as high at a point near k = (0.41, 0, 0), to within 0.01 eV."]}, "run_times": {"this_property": ["Our DFT code, HSE06 single point with band energies (20 atoms, 32 k-points, bands at 4 k-points): 4.8 min on 32 vCPUs (Intel Xeon)."]}}